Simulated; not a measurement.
{"material": "amorphous Zr₅₂Ge₄₈ oxide", "family": "optical oxide films and glasses", "design": {"base": "Zr", "second": "Ge", "second_percent": 48, "third": null, "third_percent": 0, "fourth": null, "fourth_percent": 0}, "nominal_atomic_percent": {"Ge": 16.0, "O": 66.67, "Zr": 17.33}, "method": "One cell of this glass, which learned potentials quenched from the melt and DFT then relaxed. One cell's values scatter about the glass's. Springs kept the hot anions from pairing. So fast a quench leaves more disorder than a real glass has, and the composition may really crystallise or unmix. VASP then calculated the cells in r²SCAN+rVV10 at one k-point, without spin. A cell counts as relaxed if no force is over 0.15 eV/Å. A learned potential proposes how the ions follow a strain or a field, and directions in which it slides are pinned. That can leave one cell's modulus a fifth too high. The moduli are Voigt's averages, an upper bound. Neighbours are counted within 1.32 times the cation's usual distance to its three nearest anions, and their means are over the cations. The mean bond length averages each kind of bond's median. The formation energy is from the elements' crystals and molecules, whose runs had their own cutoff and k-meshes, with no correction. The electrons' responses are plain r²SCAN's. The spectrum is of independent electrons on a finer mesh, with the empty bands raised by HSE06's shift. Tauc's line is fitted where α is 30,000 to 200,000 per cm, and no gap is given where it ends well below the cells' lowest transitions. The index is at 633 nm, from ε∞ in a finite field, with that spectrum's dispersion.", "check_against_measurements": {"summary": "Against measurements on dense films and bulk glasses of oxides and oxynitrides, this method's mean error, and its root-mean-square error in a change, were: density 1% low and 5% (45 cases); Young's modulus 18% low and 21% (29 cases); index 1% high and 3% (34 cases); dielectric constant κ 3% low and 37% (76 cases); Tauc gap 13% low and 23% (31 cases, and 1 with no value). Over amorphous materials of all sorts, they were 1% high and 2% for 50 bond lengths, and 1% high and 13% for 53 coordination numbers. No formation energy or thermal conductivity was compared.", "properties": {"density": {"bar": "met", "least_change_taken_as_resolved": "12%"}, "Young's modulus": {"bar": "missed, with an error in a change of 21% (23% among films), against a bar of 11% and 64% for predicting no change", "least_change_taken_as_resolved": "26%"}, "refractive index": {"bar": "missed, with an error in a change of 4.1% among films, against a bar of 3.5% and 19% for predicting no change", "least_change_taken_as_resolved": "7%"}, "dielectric constant κ": {"bar": "missed, with an error in a change of 37% (45% among films), against a bar of 15% and 90% for predicting no change", "least_change_taken_as_resolved": "57%"}, "Tauc gap": {"bar": "missed, with an error in a change of 23%, against a bar of 9% and 39% for predicting no change", "least_change_taken_as_resolved": "26%"}, "mean bond length": {"bar": "missed, with an error in a change of 2.7% among films, against a bar of 2% and 22% for predicting no change", "least_change_taken_as_resolved": "4%"}, "mean coordination number": {"bar": "missed, with an error in a change of 13% (15% among films), against a bar of 10% and 69% for predicting no change", "least_change_taken_as_resolved": "17%"}}}, "known_limit": "In the comparison with measurements, five of nine films with much La or Zr had a calculated κ of 1.6 to 1.8 times the measured one, though two of LaLuO₃ had a third too little. So a rise in κ that comes from adding either may not be real.", "atoms_in_the_cell": {"Ge": 16, "O": 68, "Zr": 18}, "density_g_per_cm3": 5.014, "youngs_modulus_gpa": 113.29, "mean_coordination": 5.676, "mean_bond_length_angstrom": 2.014, "formation_energy_ev_per_atom": -2.743, "bulk_modulus_gpa": 96.473, "shear_modulus_gpa": 43.43, "failures": [], "structure_from_the_learned_potential": {"cubic_cell_side_angstrom": 10.997, "positions_angstrom": {"Ge": [[7.209, 1.634, 9.686], [9.951, 0.58, 7.691], [4.82, 2.618, 4.761], [0.146, 8.62, 5.841], [5.755, 4.605, 10.702], [6.281, 7.561, 6.281], [8.258, 7.298, 3.253], [7.338, 7.356, 0.253], [2.771, 1.926, 0.832], [7.024, 4.822, 7.672], [4.278, 8.765, 1.999], [4.728, 7.572, 9.272], [8.54, 2.45, 2.566], [7.867, 2.459, 5.651], [10.548, 6.635, 8.16], [2.087, 4.946, 7.143]], "O": [[3.683, 9.947, 5.98], [6.536, 9.346, 6.497], [9.016, 2.614, 4.27], [8.053, 10.524, 3.498], [4.03, 0.507, 8.182], [5.79, 4.65, 1.441], [9.069, 10.342, 0.671], [8.479, 2.72, 10.228], [4.905, 7.189, 2.083], [9.222, 3.775, 1.638], [1.166, 8.039, 4.515], [4.104, 4.615, 10.112], [6.523, 3.115, 4.649], [5.015, 0.713, 4.553], [0.831, 2.728, 3.557], [4.411, 2.195, 6.439], [1.408, 4.213, 5.734], [7.404, 6.277, 6.752], [10.298, 9.928, 5.018], [2.591, 9.859, 9.381], [7.142, 4.985, 9.496], [0.723, 5.021, 2.67], [5.46, 9.909, 1.409], [4.344, 4.401, 4.378], [1.504, 8.899, 6.904], [3.293, 9.073, 0.587], [7.85, 8.092, 4.787], [3.291, 2.346, 3.822], [5.233, 9.206, 9.5], [5.091, 7.269, 7.608], [2.608, 3.767, 8.309], [9.994, 1.371, 2.332], [2.735, 6.355, 3.634], [6.513, 0.339, 10.678], [3.069, 7.074, 9.591], [2.446, 3.645, 1.151], [10.314, 7.215, 6.523], [3.478, 9.207, 3.473], [0.615, 0.74, 8.108], [8.414, 6.057, 0.56], [0.192, 4.3, 10.777], [10.756, 7.907, 9.362], [8.79, 0.561, 9.049], [3.482, 0.633, 1.739], [7.911, 8.401, 10.002], [1.018, 1.518, 0.731], [6.298, 1.5, 8.173], [7.372, 5.831, 3.455], [1.08, 10.989, 3.13], [0.764, 8.805, 1.488], [9.694, 1.431, 6.2], [1.679, 0.683, 5.518], [5.858, 2.873, 10.174], [5.384, 4.303, 7.626], [3.508, 1.638, 10.276], [7.519, 8.227, 1.839], [1.057, 5.713, 8.415], [5.173, 7.227, 4.928], [7.148, 1.675, 1.99], [9.413, 5.451, 8.637], [1.607, 6.576, 0.594], [8.088, 3.546, 7.013], [9.557, 9.82, 7.474], [7.287, 0.785, 5.917], [5.749, 6.756, 10.59], [9.956, 7.215, 3.054], [2.857, 6.348, 6.492], [0.246, 10.129, 10.412]], "Zr": [[5.341, 0.199, 6.59], [0.006, 1.159, 4.44], [0.027, 10.751, 1.347], [8.255, 10.012, 5.363], [7.316, 10.667, 1.635], [9.126, 4.551, 10.441], [1.581, 8.471, 10.533], [9.415, 9.601, 9.678], [2.243, 10.708, 7.53], [2.162, 5.126, 10.327], [2.249, 4.258, 3.94], [0.235, 3.291, 1.636], [4.464, 2.74, 8.53], [0.907, 7.046, 2.638], [5.44, 5.655, 3.186], [3.038, 0.223, 3.985], [3.149, 7.822, 5.266], [4.337, 10.637, 10.497]]}}, "structure_relaxed_by_dft": {"cubic_cell_side_angstrom": 10.883, "positions_angstrom": {"Ge": [[7.13, 1.667, 9.694], [9.857, 0.561, 7.736], [4.893, 2.555, 4.631], [0.244, 8.394, 5.765], [5.584, 4.625, 10.569], [6.322, 7.564, 6.095], [8.256, 7.241, 3.287], [6.847, 7.381, 0.546], [2.753, 1.898, 0.763], [7.162, 4.844, 7.718], [4.278, 8.603, 1.935], [4.529, 7.483, 8.927], [8.463, 2.538, 2.618], [7.869, 2.463, 5.624], [10.28, 6.5, 8.047], [1.777, 4.592, 6.981]], "O": [[3.648, 9.775, 5.872], [6.511, 9.31, 6.465], [9.074, 2.666, 4.297], [8.191, 10.59, 3.576], [3.909, 0.552, 7.993], [5.537, 4.603, 1.43], [8.961, 10.333, 0.73], [8.392, 2.732, 10.348], [5.324, 7.207, 1.788], [9.157, 3.922, 1.771], [1.328, 7.845, 4.484], [3.982, 4.524, 9.865], [6.596, 3.074, 4.501], [5.022, 0.647, 4.439], [1.0, 2.674, 3.423], [4.489, 2.211, 6.316], [1.089, 3.686, 5.677], [7.335, 6.435, 6.958], [10.324, 9.77, 5.071], [2.528, 9.818, 9.319], [7.068, 4.916, 9.532], [0.858, 5.007, 2.737], [5.407, 9.824, 1.388], [4.393, 4.342, 4.407], [1.533, 8.646, 6.936], [3.337, 8.812, 0.486], [7.844, 8.041, 4.853], [3.339, 2.342, 3.73], [5.106, 9.112, 9.144], [4.714, 7.314, 7.145], [2.48, 3.593, 8.207], [9.936, 1.507, 2.28], [3.077, 6.339, 3.36], [6.46, 0.331, 10.647], [2.864, 6.988, 9.252], [2.405, 3.626, 0.998], [10.172, 7.044, 6.386], [3.504, 9.022, 3.42], [0.636, 0.796, 8.052], [7.969, 6.066, 0.747], [0.096, 4.372, 10.68], [10.465, 7.707, 9.316], [8.685, 0.611, 9.062], [3.374, 0.568, 1.711], [7.549, 8.418, 10.197], [0.997, 1.522, 0.631], [6.212, 1.446, 8.175], [7.301, 5.799, 3.482], [1.031, 10.868, 3.116], [0.812, 8.766, 1.437], [9.573, 1.26, 6.15], [1.739, 0.688, 5.462], [5.765, 2.869, 10.119], [5.501, 4.306, 7.567], [3.553, 1.558, 10.145], [7.567, 8.337, 2.029], [0.898, 5.546, 8.221], [5.237, 7.208, 4.716], [7.079, 1.739, 2.035], [9.118, 5.331, 8.538], [1.611, 6.513, 0.546], [8.14, 3.545, 6.962], [9.373, 9.703, 7.513], [7.196, 0.838, 5.908], [5.496, 6.652, 10.24], [9.962, 7.148, 3.068], [2.584, 5.745, 5.908], [0.121, 9.983, 10.242]], "Zr": [[5.288, 0.186, 6.524], [0.059, 1.236, 4.426], [0.017, 10.698, 1.305], [8.294, 10.006, 5.438], [7.261, 10.595, 1.762], [8.894, 4.617, 10.564], [1.503, 8.401, 10.349], [9.121, 9.442, 9.669], [2.196, 10.578, 7.414], [2.057, 5.06, 10.117], [2.286, 4.245, 4.066], [0.279, 3.313, 1.623], [4.462, 2.766, 8.398], [1.029, 7.017, 2.562], [5.356, 5.595, 3.164], [3.031, 0.188, 3.884], [3.279, 7.641, 5.297], [4.362, 10.484, 10.367]]}}, "run_times": ["melt and quench on the learned potential PET-MAD-S 1.6 (with VASP's single points, to correct its pressure), 6 runs (99 to 102 atoms): 4,159 to 13,080 s each on 4 vCPUs (AMD EPYC, Intel Xeon).", "r²SCAN+rVV10 relaxation in VASP, 6 runs (99 to 102 atoms): 608 to 2,690 s each on 16 vCPUs (AMD EPYC).", "r²SCAN response to a field in VASP, 4 runs (99 to 102 atoms): 1,537 to 2,656 s each on 16 vCPUs (AMD EPYC, Intel Xeon).", "r²SCAN+rVV10 force constants in VASP, 4 runs (99 to 102 atoms): 868 to 1,344 s each on 16 vCPUs (AMD EPYC, Intel Xeon).", "r²SCAN+rVV10 elastic constants in VASP, 5 runs (99 to 102 atoms): 1,172 to 6,658 s each on 16 vCPUs (AMD EPYC).", "HSE06 levels in VASP, 4 runs (99 to 102 atoms): 183 to 361 s each on 16 vCPUs (AMD EPYC, Intel Xeon).", "r²SCAN optical spectrum in VASP, 4 runs (99 to 102 atoms): 819 to 1,530 s each on 16 vCPUs (AMD EPYC).", "r²SCAN+rVV10 elastic constants in VASP, with no result: 1,915 s on 16 vCPUs (AMD EPYC)."]}